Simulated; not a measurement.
{"formula": "C18H14BrN", "space_group": "P1", "property": "spin–orbit splittings at the band edges", "method": {"name": "r²SCAN with spin–orbit coupling", "program": "dft", "known_error": "In our tests on 11 semiconductors with no atom heavier than tellurium, r²SCAN's split-off energies were typically 5% under the measured ones (in Carrier and Wei, arXiv:cond-mat/0403409), while its gaps are usually too narrow, and its spin splittings have had only one test against measurement (Sakano et al., arXiv:1205.3005)."}, "notes": ["The bands, and so the gap, were made self-consistent with spin–orbit coupling, with no atom moved.", "Coordinates of k are in the reciprocal axes of the conventional cell.", "The remaining notes are on the crystal's structure and ground state.", "In a crystal of molecules, the gap in r²SCAN+rVV10 was typically 35 to 45% narrower than by G₀W₀ in our tests."], "caution": "The crystal's structure or ground state is in some doubt; see the notes after the results.", "structure": {"cell": {"a": 6.891, "b": 9.01, "c": 12.026, "alpha": 79.04, "beta": 74.05, "gamma": 88.84}, "sites": [["C", "1a", 0, 0, 0], ["C", "1a", -0.0127, 0.8706, 0.9365], ["C", "1a", 0.0644, 0.0074, 0.4455], ["C", "1a", 0.0971, 0.4402, 0.8423], ["C", "1a", 0.1385, 0.2571, 0.2618], ["C", "1a", 0.1227, 0.2526, 0.6799], ["C", "1a", 0.2415, 0.0944, 0.4178], ["C", "1a", 0.1926, 0.065, 0.9887], ["C", "1a", 0.276, 0.2204, 0.3268], ["C", "1a", 0.283, 0.4216, 0.7645], ["C", "1a", 0.2937, 0.3267, 0.6849], ["C", "1a", 0.3675, 0.6845, 0.2986], ["C", "1a", 0.3822, 0.8266, 0.2273], ["C", "1a", 0.4663, 0.5552, 0.0064], ["C", "1a", 0.3909, 0.8754, 0.6675], ["C", "1a", 0.4302, 0.7835, 0.5833], ["C", "1a", 0.5359, 0.5978, 0.2995], ["C", "1a", 0.5222, 0.8831, 0.7354], ["C", "1a", 0.5701, 0.8815, 0.154], ["C", "1a", 0.6023, 0.6982, 0.5681], ["C", "1a", 0.6615, 0.4946, 0.995], ["C", "1a", 0.6785, 0.3337, 0.0598], ["C", "1a", 0.722, 0.3698, 0.9255], ["C", "1a", 0.6959, 0.7968, 0.7214], ["C", "1a", 0.7322, 0.7034, 0.6375], ["C", "1a", 0.7222, 0.6544, 0.2258], ["C", "1a", 0.742, 0.796, 0.1514], ["C", "1a", 0.8138, 0.2012, 0.2197], ["C", "1a", 0.8349, 0.307, 0.1217], ["C", "1a", 0.8275, 0.8728, 0.8776], ["C", "1a", 0.8439, 0.8025, 0.7868], ["C", "1a", 0.9232, 0.3636, 0.8419], ["C", "1a", 0.9252, 0.0441, 0.3809], ["C", "1a", 0.9389, 0.2713, 0.7589], ["C", "1a", 0.9612, 0.1684, 0.2869], ["C", "1a", 0.9443, 0.842, 0.0707], ["H", "1a", 0.0335, 0.9099, 0.5169], ["H", "1a", 0.0928, 0.5152, 0.9035], ["H", "1a", 0.067, 0.7834, 0.0985], ["H", "1a", 0.1681, 0.3565, 0.192], ["H", "1a", 0.131, 0.1826, 0.615], ["H", "1a", 0.1301, 0.8263, 0.8937], ["H", "1a", 0.3521, 0.0658, 0.4667], ["H", "1a", 0.2502, 0.8944, 0.2289], ["H", "1a", 0.4112, 0.2909, 0.307], ["H", "1a", 0.2576, 0.9434, 0.6794], ["H", "1a", 0.4165, 0.4815, 0.7662], ["H", "1a", 0.3283, 0.7784, 0.5295], ["H", "1a", 0.5363, 0.2712, 0.1024], ["H", "1a", 0.5227, 0.4886, 0.3577], ["H", "1a", 0.4914, 0.9585, 0.7981], ["H", "1a", 0.6001, 0.3259, 0.8988], ["H", "1a", 0.5782, 0.9922, 0.0985], ["H", "1a", 0.6344, 0.6269, 0.5026], ["H", "1a", 0.6765, 0.1302, 0.2528], ["H", "1a", 0.7785, 0.5751, 0.9918], ["H", "1a", 0.6916, 0.9326, 0.9109], ["H", "1a", 0.7878, 0.9748, 0.4025], ["H", "1a", 0.8051, 0.2127, 0.7557], ["H", "1a", 0.8655, 0.6353, 0.6268], ["H", "1a", 0.8546, 0.5871, 0.2258], ["H", "1a", 0.8807, 0.0803, 0.0022], ["H", "1a", 0.9724, 0.3772, 0.0852], ["H", "1a", 0.9806, 0.7411, 0.7579], ["N", "1a", 0.3042, 0.5987, 0.0174], ["N", "1a", 0.3517, 0.1143, 0.9783], ["Br", "1a", 0.1118, 0.6052, 0.3976], ["Br", "1a", 0.548, 0.2932, 0.5811]], "relaxed_in": "r²SCAN+rVV10", "starting_structure": "a measured one from the Crystallography Open Database"}, "values": {"r²SCAN_gap_without_the_coupling_eV": 3.2, "r²SCAN_gap_with_the_coupling_eV": 3.2, "valence_top_at": "near k = (0.37, 0, 0.5)", "conduction_bottom_at": "near k = (0.12, 0.29, −0.33)", "valence_spin_splitting_meV": 1, "valence_spin_splitting_coefficient_α_eV_Å": "under 0.05", "conduction_spin_splitting_meV": 1}, "ground_state": {"method": "r²SCAN+rVV10", "program": "dft", "energy_above_hull_meV_per_atom": 265, "magnetic_order": "none"}, "notes_on_the_results": {"notes": ["Without the coupling, neither edge is a threefold level that lies clear of the other bands, so no split-off energy is given.", "Spins at the valence edge: the band's two branches lie 1.1 meV apart. The edge lies 0.119 Å⁻¹ from the zone-boundary point k = (0.5, 0, 0.5), where time reversal makes them meet, and under 1 meV higher than the band there. Near that point they have no splitting that is linear in k, or one with a coefficient under 0.05 eV Å. The fit gives about 0.013, which is too small to be resolved here.", "Spins at the conduction edge: the band's two branches lie 1.3 meV apart. The edge is a valley away from the k-points at which time reversal makes them meet, so it has no linear coefficient.", "The remaining notes are on the crystal's structure and ground state.", "The crystal's relaxation moved far from the starting structure.", "Its volume ends 7% smaller and its cell's b ends 8% shorter than in the measured structure from which it began. The calculation leaves out thermal and zero-point expansion."]}, "run_times": {"this_property": ["r²SCAN single point, 2 runs (68 atoms): 22 s (16 k-points) and 60 s (60 k-points) on 16 vCPUs (Intel Xeon).", "r²SCAN single point with band energies, 3 runs (68 atoms, 16 k-points): from 28 s (bands at 15 k-points) to 76 s (bands at 86 k-points) on 16 vCPUs (Intel Xeon), summing to 2.5 min.", "r²SCAN+SOC single point with band energies (68 atoms, 16 k-points, with a search for the band edges over many further k-points): 4.7 min on 16 vCPUs (Intel Xeon).", "Together these used 2.3 vCPU-hours."]}}